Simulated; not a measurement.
{"formula": "Ba2InMoO6", "space_group": "I4/mmm", "property": "orbital make-up of the electronic states", "method": {"name": "r²SCAN+U (U = 2.7 eV on Mo), with Löwdin's projections of the states", "program": "our DFT code", "known_error": "In our tests on eleven compounds of Cr to Ni, VASP's U, which acts on other orbitals than our DFT code's, gave the d states 1 to 9 points more of the valence edge, in one made the lowest empty state another band's, and moved the d states' centre up by up to 0.4 eV and the anion's p down by up to 0.6 in the five where those were compared, while another choice of orbitals often changes a share by 10 to 60% of itself."}, "notes": ["Our DFT code projects the states on free atoms' orbitals, made orthogonal by Löwdin's method, and our own script averages over energy, so counts and shares are approximate.", "A shell's centre is the mean energy of the middle 80% of its filled states, over all its element's atoms, and its marks are the means around their 10% and 90% points. Its count includes its share of the bonds, so a formally empty shell has one too.", "What a shell has below the lowest energy that is counted, as in the 2s bands of N, O and F, is left out, so its count can be short.", "Energies are from the valence-band top, and states are counted down to −12 eV, or −17 for Ba 5p and In 5s. A shell may have gaps between its marks, so its centre is a mean and needn't be a level. Weight in a distant band can pull a mark far out, and the centre too.", "The U lowers the filled states of the shell that it acts on and raises the empty ones, so these figures depend on its size.", "The shares of the highest filled and the lowest empty state are means over any states that are degenerate with them. Those within 0.3 eV can differ, since a flatter band nearby can outweigh that state.", "The rest of the states lies in shells that aren't named, such as most elements' outer s, or in no orbital, as between the atoms. Most metals' empty p shells aren't projected on, so their neighbours' counts and shares take in part of that weight.", "The empty d shell of Ba is projected on for the shares, and not for the counts.", "The d shell of Ba is wide enough to take in part of the neighbours' states, so its weight in the filled states can be too high.", "These states are calculated without spin–orbit coupling, which would split Ba 5p and In 5p.", "The remaining notes are on the crystal's structure and ground state.", "The gap in r²SCAN+U may be too narrow, but a U on Mo or W can also open a gap in a crystal that is really a metal.", "r²SCAN+U can choose the wrong magnetic order, or give one to a crystal that really has none.", "A U can give moments to a compound with one d electron that really has none, as it does the metal SrVO₃, and VO₂, whose ions really pair."], "caution": "The crystal's structure or ground state is in some doubt; see the notes after the results.", "values": {"filled_shells": {"Ba 5p": {"electrons_per_atom": 5.9, "centre_eV": -12.09, "lower_mark_eV": -12.3, "upper_mark_eV": -11.0}, "In 5s": {"electrons_per_atom": 0.5, "centre_eV": -7.11, "lower_mark_eV": -7.7, "upper_mark_eV": -5.1}, "In 5p": {"electrons_per_atom": 0.7, "centre_eV": -4.97, "lower_mark_eV": -6.4, "upper_mark_eV": -2.7}, "Mo 4d": {"electrons_per_atom": 3.5, "centre_eV": -4.89, "lower_mark_eV": -6.4, "upper_mark_eV": -1.1}, "O 2p": {"electrons_per_atom": 5.0, "centre_eV": -3.45, "lower_mark_eV": -5.9, "upper_mark_eV": -2.0}}, "shares_within_0.3_eV_of_the_valence_band_top_percent": {"O 2p": 47, "Mo 4d": 45, "Ba 5d": 4, "In 5p": 1, "the rest": 3}, "shares_within_0.3_eV_of_the_conduction_band_bottom_percent": {"Mo 4d": 65, "O 2p": 25, "Ba 5d": 6, "In 5p": 1, "the rest": 4}, "shares_of_the_highest_filled_state_percent": {"O 2p": 53, "Mo 4d": 42, "Ba 5d": 2, "In 5p": 1, "the rest": 3}, "shares_of_the_lowest_empty_state_percent": {"Mo 4d": 66, "O 2p": 21, "Ba 5d": 8, "the rest": 5}}, "structure": {"cell": {"a": 5.887, "c": 8.165}, "sites": [["Ba", "4d", 0, 0.5, 0.25], ["In", "2a", 0, 0, 0], ["Mo", "2b", 0, 0, 0.5], ["O", "4e", 0, 0, 0.2667], ["O", "8h", 0.2579, 0.2579, 0]], "relaxed_in": "r²SCAN+U (U = 2.7 eV on Mo)", "starting_structure": "a calculated one from the Alexandria database"}, "ground_state": {"method": "r²SCAN+U", "program": "our DFT code", "energy_above_hull_meV_per_atom": 0, "magnetic_order": "antiferromagnetic"}, "notes_on_the_results": {"notes": ["The highest energy at which Ba 5p holds most of the states is −11.80 eV, and the next band begins 3.80 eV above that.", "The remaining notes are on the crystal's structure and ground state.", "The electrons with a U may settle in several states, and this is the lowest that a search found in this cell."]}, "run_times": {"this_property": ["Our DFT code, r²SCAN+U single point with density of states, 2 runs (20 atoms, 75 k-points, 700-point k-mesh for the density of states, spin-polarised): 56 to 60 s each on 16 vCPUs (AMD EPYC).", "Of these, the runs added for the analysis of the shells (methods run: r²SCAN+U) used 15 vCPU-minutes.", "Of these, the runs added for the analysis of the band edges (methods run: r²SCAN+U) used 16 vCPU-minutes.", "A calculation may also rest on runs that weren't added for it."]}}